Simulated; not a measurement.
{"formula": "Ca6La2Mn7CrO24", "space_group": "P-1", "property": "electric field gradients and quadrupole couplings", "method": {"name": "r²SCAN+U (U = 1.7 eV on Mn and 1 eV on Cr)", "program": "dft", "known_error": "In our tests on 74 crystals, none a known magnet or with a U, 83 quadrupole couplings lay typically 10% from the measured ones, but small ones can be far off, and in four salts with nearly degenerate d orbitals Fe's Mössbauer splittings were mostly 1.6 to 3 times too large."}, "notes": ["The gradients are those of the magnetic state, whose order, uneven filling of the orbitals or slight distortion can give a site a gradient or an asymmetry that the structure's symmetry forbids. An NQR line leaves out the hyperfine field of that order, which would split it.", "The remaining notes are on the crystal's structure and ground state.", "r²SCAN+U can choose the wrong magnetic order, or give one to a crystal that really has none."], "caution": "Some of these results are doubtful; see the notes after them.", "values": {"sites": null}, "structure": {"cell": {"a": 7.573, "b": 7.543, "c": 7.548, "alpha": 89.87, "beta": 89.98, "gamma": 89.92}, "sites": [["Ca", "2i", 0.2506, 0.7566, 0.2572], ["Ca", "2i", 0.2516, 0.7633, 0.7638], ["Ca", "2i", 0.2525, 0.2684, 0.7685], ["La", "2i", 0.2507, 0.2529, 0.2671], ["Mn", "1a", 0, 0, 0], ["Mn", "1b", 0, 0, 0.5], ["Mn", "1c", 0, 0.5, 0], ["Mn", "1d", 0.5, 0, 0], ["Mn", "1e", 0.5, 0.5, 0], ["Mn", "1f", 0.5, 0, 0.5], ["Mn", "1g", 0, 0.5, 0.5], ["Cr", "1h", 0.5, 0.5, 0.5], ["O", "2i", 0.0021, 0.0403, 0.2504], ["O", "2i", 0.0308, 0.7494, 0.0379], ["O", "2i", 0.035, 0.5396, 0.7503], ["O", "2i", 0.0433, 0.249, 0.5368], ["O", "2i", 0.2432, 0.5297, 0.4609], ["O", "2i", 0.2493, 0.4659, 0.0279], ["O", "2i", 0.2502, 0.0353, 0.993], ["O", "2i", 0.2493, 0.956, 0.4944], ["O", "2i", 0.4589, 0.2433, 0.5347], ["O", "2i", 0.4679, 0.5365, 0.7564], ["O", "2i", 0.4689, 0.7506, 0.0383], ["O", "2i", 0.4979, 0.0403, 0.2495]], "relaxed_in": "r²SCAN+U (U = 1.7 eV on Mn and 1 eV on Cr)", "starting_structure": "a calculated one from the Alexandria database"}, "ground_state": {"method": "r²SCAN+U", "program": "dft", "energy_above_hull_meV_per_atom": 10, "magnetic_order": "ferrimagnetic", "kind_of_order_is_decided_in_this_method": false}, "notes_on_the_results": {"notes": ["The gradients are for atoms at rest. Vzz is the tensor's principal value of largest size, in 10²¹ V/m², and η its asymmetry. C_Q is the size of eQVzz/h, for ⁵⁵Mn, which has spin 5/2 and Q = +330 mb (Stone, IAEA, INDC(NDS)-0833, 2021). A site's number counts its element's sites in the structure's order. None is given as a value, since a gradient at Mn didn't settle.", "At Mn1, Vzz = −0.41 towards a neighbouring O and η = 0.63, so ⁵⁵Mn has C_Q = 3.24 MHz and its highest NQR line at 0.912 MHz. A coarser mesh of k-points changes it by 20%.", "At Mn2, Vzz = −0.85 at 13° to its shortest bond (to O) and η = 0.59, so ⁵⁵Mn has C_Q = 6.76 MHz and its highest NQR line at 1.91 MHz. A coarser mesh of k-points changes it by 9%.", "The gradient at Mn3 didn't settle, since its Vzz of about −0.61 changes by 0.16 on a coarser mesh of k-points.", "The gradient at Mn4 didn't settle, since its Vzz of about −0.57 changes by 0.26 on a coarser mesh of k-points.", "At Mn5, Vzz = −3.01 towards a neighbouring O and η = 0.25, so ⁵⁵Mn has C_Q = 24.0 MHz and its highest NQR line at 7.12 MHz.", "At Mn6, Vzz = −2.61 towards a neighbouring O and η = 0.23, so ⁵⁵Mn has C_Q = 20.8 MHz and its highest NQR line at 6.18 MHz.", "At Mn7, Vzz = −2.92 towards a neighbouring O and η = 0.18, so ⁵⁵Mn has C_Q = 23.3 MHz and its highest NQR line at 6.95 MHz.", "By Löwdin's projections, Mn5's d orbitals hold 5.00 electrons, and dxy + dx²−y² − (dxz + dyz)/2 − dz² is +0.01, with z along the axis of Vzz; Mn6's d orbitals hold 4.99 electrons, and dxy + dx²−y² − (dxz + dyz)/2 − dz² is +0.01, with z along the axis of Vzz; Mn7's d orbitals hold 4.99 electrons, and dxy + dx²−y² − (dxz + dyz)/2 − dz² is +0.01, with z along the axis of Vzz. These counts move charge from anions to cations, so they compare only between sites with like neighbours, and to about 0.03 electron. A positive imbalance makes Vzz more positive, but uneven p orbitals, which aren't counted, often outweigh it.", "Vzz at other sites: Ca1 −3.57, Ca2 +3.83, Ca3 +2.91, La −3.31, Cr −0.46 (with η = 0.84, so of unsure sign), O1 +10.4, O2 +10.6, O3 +10.5, O4 +10.4, O5 +8.10, O6 +10.5, O7 +10.5, O8 +10.8, O9 +7.94, O10 +7.94, O11 +10.7, O12 +10.5.", "At another element's site that isn't called unsure, a coarser mesh of k-points may change the gradient by up to a quarter, or by 0.04 × 10²¹ V/m² where it is small.", "The remaining notes are on the crystal's structure and ground state.", "The magnetic order is undecided, since the lowest states are too close to rank with confidence.", "The electrons with a U may settle in several states, and this is the lowest that a search found in this cell.", "The ground state's Fermi level lies about 0.7 eV above a gap of about 0.4 eV, with 4 electrons between them for every 40 atoms.", "The crystal comes out as a metal with its U, which suits insulators: a U favours moments, and an order of charges or orbitals that would open a gap can be missed."]}, "run_times": {"this_property": ["r²SCAN+U single point with electric field gradients, 2 runs (40 atoms, spin-polarised): 2.7 min (128 k-points) and 7.2 min (250 k-points) on 16 vCPUs (AMD EPYC).", "r²SCAN+U single point (40 atoms, 224 k-points, spin-polarised): 3.4 min on 32 vCPUs (AMD EPYC).", "Together these used 4.5 vCPU-hours."]}}